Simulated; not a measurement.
{"formula": "ScNiPt4Ga2", "space_group": "P4/mmm", "property": "orbital make-up of the electronic states", "method": {"name": "r²SCAN, with Löwdin's projections of the states", "program": "our DFT code", "known_error": "In our tests on 61 crystals, our DFT code and VASP agreed within 0.05 eV on a centre and 1 point on a share nine times in ten, but another choice of orbitals often changes a share by 10 to 60% of itself, and typically moves a centre by 0.1 eV, or by 0.3 for an early metal's d and 0.7 for a metal's p."}, "notes": ["Our DFT code projects the states on free atoms' orbitals, made orthogonal by Löwdin's method, and our own script averages over energy, so counts and shares are approximate.", "A shell's centre is the mean energy of the middle 80% of its filled states, over all its element's atoms, and its marks are the means around their 10% and 90% points. Its count includes its share of the bonds, so a formally empty shell has one too.", "Energies are from the Fermi level, and states are counted down to −12 eV, or −17 for Sc 3d, Ga 4s and Ga 4p. A shell may have gaps between its marks, so its centre is a mean and needn't be a level. Weight in a distant band can pull a mark far out, and the centre too.", "Densities of states are of both spins, and are converged to about 5%, except beside narrow peaks and in dips. Those at the Fermi level are averaged over about 0.1 eV, so beside a steep edge they take in its tail.", "The rest of the states lies in shells that aren't named, such as most elements' outer s, or in no orbital, as between the atoms. Most metals' empty p shells aren't projected on, so their neighbours' counts and shares take in part of that weight.", "The d shell of Sc is wide enough to take in part of the neighbours' states, so its weight in the filled states and at the Fermi level can be too high.", "These states are calculated without spin–orbit coupling, which would split Pt 5d."], "caution": "The crystal's structure or ground state is in some doubt; see the notes after the results.", "structure": {"cell": {"a": 4.019, "c": 7.279}, "sites": [["Sc", "1a", 0, 0, 0], ["Ni", "1d", 0.5, 0.5, 0.5], ["Pt", "4i", 0, 0.5, 0.2591], ["Ga", "1b", 0, 0, 0.5], ["Ga", "1c", 0.5, 0.5, 0]], "relaxed_in": "r²SCAN", "starting_structure": "a calculated one from the Open Quantum Materials Database"}, "values": {"filled_shells": {"Sc 3d": {"electrons_per_atom": 1.9, "centre_eV": -3.85, "lower_mark_eV": -7.2, "upper_mark_eV": -1.2}, "Ni 3d": {"electrons_per_atom": 8.9, "centre_eV": -1.65, "lower_mark_eV": -4.0, "upper_mark_eV": -0.7}, "Pt 5d": {"electrons_per_atom": 9.0, "centre_eV": -4.21, "lower_mark_eV": -6.2, "upper_mark_eV": -2.2}, "Ga 4s": {"electrons_per_atom": 1.2, "centre_eV": -7.93, "lower_mark_eV": -10.1, "upper_mark_eV": -2.4}, "Ga 4p": {"electrons_per_atom": 2.4, "centre_eV": -4.69, "lower_mark_eV": -7.6, "upper_mark_eV": -1.3}}, "states_at_the_fermi_level_per_eV_per_atom": 0.36, "mean_states_per_eV_per_atom_in_ranges_from_the_fermi_level": {"−1.5 to 0 eV": 0.68, "−0.3 to 0 eV": 0.28, "0 to 0.3 eV": 0.46, "0 to 1.5 eV": 0.56}, "shares_at_the_fermi_level_percent": {"Ni 3d": 32, "Pt 5d": 26, "Ga 4p": 18, "Sc 3d": 8, "Ga 4s": 4, "the rest": 13}, "states_at_the_fermi_level_per_eV_per_atom_of_its_element": {"Sc 3d": 0.23, "Ni 3d": 0.92, "Pt 5d": 0.19, "Ga 4s": 0.053, "Ga 4p": 0.25}}, "ground_state": {"method": "r²SCAN", "program": "our DFT code", "energy_above_hull_meV_per_atom": 82, "magnetic_order": "ferromagnetic", "kind_of_order_is_decided_in_this_method": false}, "notes_on_the_results": {"notes": ["Within 1.5 eV of the Fermi level the density of states, per eV and atom and averaged over about 0.1 eV, is highest (1.25) at −1.30 eV. Within 1.5 eV of the Fermi level it is lowest (0.22) at −0.30 eV.", "The remaining notes are on the crystal's structure and ground state.", "The magnetic order is undecided, since the lowest states are too close to rank with confidence. DFT often gives a metal weak moments that the real one lacks, so this one's may not be real.", "Spin–orbit coupling takes the ground state's largest spin moment from 0.17 to 0.09 μB."]}, "run_times": {"this_property": ["Our DFT code, r²SCAN single point with density of states (8 atoms, 405 k-points, 2,304-point k-mesh for the density of states, spin-polarised): 26 s on 16 vCPUs (AMD EPYC)."]}}